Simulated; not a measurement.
{"material": "amorphous Hf₀.₇Ga₀.₃O₁.₁₃N₀.₄₈ on GaN", "family": "amorphous insulators on GaN and silicon carbide", "design": {"channel": "GaN", "host": "Hf", "guest": "Ga", "share": 0.3, "nitrogen": 0.3}, "what": "one periodic stack of amorphous Hf₀.₇Ga₀.₃O₁.₁₃N₀.₄₈ and GaN(0001), with two interfaces", "formula": "Ga133Hf30H18N143O54", "method": "Quenched from the melt with the learned potential PET-MAD, and partly relaxed in r²SCAN with the channel's inner planes held. The barriers use this stack's line-up, HSE06 edges for the channel, and dielectric-dependent PBE0 edges for the vibrating glass. The channel is two mirrored halves, whose backs are capped with hydrogen and face each other across a gap.", "check_against_measurements": {"summary": "Barriers for holes were compared with 18 photoemission values from three groups, mostly of simple oxides on GaN. A change of insulator within one group's values was 0.63 eV off, against 1.03 eV for predicting no change, but among the metal oxides alone it was hardly better than predicting no change. Barriers for electrons failed the same check (1.6 eV off, no better than no change), and oxynitrides, the interface's own dipole and the other properties are unchecked.", "properties": {"barrier for holes": {"bar": "missed, with an error in a change of 0.63 eV, where 0.5 was allowed and predicting no change gives 1.03", "least_change_taken_as_resolved": "0.65 eV"}}, "failed": {"barrier for electrons": "an error in a change of 1.63 eV, against a bar of 0.50 and 1.60 for predicting no change"}}, "known_limit": "Against 12 measured cases on GaN and SiC, ten of this method's conduction edges were within about 0.8 eV, as often high as low. MgO's was about 3 eV too low, and that of an oxide of Al and Ti 1.5 eV too high. So a change in the barrier for electrons between insulators was no better than predicting none.", "caveats": ["By our own rule, a cell is partly crystallised if its cations' strongest Bragg peak is over half a perfect crystal's. Glassy ones have 0.15 to 0.4 of it, and some lie between.", "The hybrid's gaps of these glasses can miss those of real films by about 2 eV either way. Silica's is 9.9 eV against a measured 8.9 (Afanas'ev and Stesmans, 2000), and MgO's barriers on GaN are 2.3 eV for holes and 0.1 for electrons, against a measured 1.2 and 2.8 (Supardan and colleagues, 2019)."], "against_photoemission": "This very pair wasn't compared. In the check's HfO₂ on GaN, the barrier for holes is 0.31 eV above the median of 2 series of measurements (whose values span 1.3 eV). Nitrogen moves the valence edge, and this design may miss by another amount.", "quench_ps": 13.8, "partly_crystallised": false, "strongest_bragg_peak_of_the_cations": 0.38, "barriers_ev": {"electrons": 1.853, "holes": -0.479}, "r2scan_gap_at_one_k_point_ev": 0.924, "largest_force_left_ev_angstrom": 0.034, "structure_from_learned_potential": {"lattice_angstrom": [[9.567, 5.524, 0.0], [-9.567, 5.524, 0.0], [0.0, 0.0, 46.855]], "sites_fractional": [["Ga", 0.9953, 0.5036, 0.5988], ["Ga", 0.163, 0.834, 0.5978], ["Ga", 0.9989, 0.0002, 0.5991], ["Ga", 0.1637, 0.3294, 0.5986], ["Ga", 0.3237, 0.6612, 0.6009], ["Ga", 0.3331, 0.17, 0.5991], ["Ga", 0.4909, 0.501, 0.6012], ["Ga", 0.6619, 0.8345, 0.6027], ["Ga", 0.4941, 0.9988, 0.5985], ["Ga", 0.6667, 0.3417, 0.6], ["Ga", 0.8302, 0.6674, 0.5969], ["Ga", 0.8303, 0.1675, 0.591], ["N", 0.1631, 0.6663, 0.5849], ["N", 0.3313, 0.0027, 0.5849], ["N", 0.1657, 0.166, 0.5848], ["N", 0.3259, 0.498, 0.5851], ["N", 0.4935, 0.8308, 0.5864], ["N", 0.499, 0.3378, 0.5858], ["N", 0.6602, 0.6681, 0.5866], ["N", 0.828, 0.9987, 0.5855], ["N", 0.6633, 0.1701, 0.5862], ["N", 0.8303, 0.4996, 0.584], ["N", 0.9975, 0.835, 0.5838], ["N", 0.9982, 0.3356, 0.5856], ["Ga", 0.1672, 0.6671, 0.5435], ["Ga", 0.3327, 0.0004, 0.5433], ["Ga", 0.1669, 0.1663, 0.5434], ["Ga", 0.3332, 0.5005, 0.5437], ["Ga", 0.499, 0.832, 0.5444], ["Ga", 0.4997, 0.3345, 0.544], ["Ga", 0.665, 0.6667, 0.5443], ["Ga", 0.8323, 0.997, 0.543], ["Ga", 0.664, 0.1673, 0.5428], ["Ga", 0.833, 0.4999, 0.543], ["Ga", 0.0001, 0.8334, 0.5429], ["Ga", 0.0023, 0.3359, 0.5427], ["N", 0.0, 0.5, 0.5297], ["N", 0.1667, 0.8333, 0.5297], ["N", 0.0, 0.0, 0.5297], ["N", 0.1667, 0.3333, 0.5297], ["N", 0.3333, 0.6667, 0.5297], ["N", 0.3333, 0.1667, 0.5297], ["N", 0.5, 0.5, 0.5297], ["N", 0.6667, 0.8333, 0.5297], ["N", 0.5, 0.0, 0.5297], ["N", 0.6667, 0.3333, 0.5297], ["N", 0.8333, 0.6667, 0.5297], ["N", 0.8333, 0.1667, 0.5297], ["Ga", 0.0, 0.5, 0.488], ["Ga", 0.1667, 0.8333, 0.488], ["Ga", 0.0, 0.0, 0.488], ["Ga", 0.1667, 0.3333, 0.488], ["Ga", 0.3333, 0.6667, 0.488], ["Ga", 0.3333, 0.1667, 0.488], ["Ga", 0.5, 0.5, 0.488], ["Ga", 0.6667, 0.8333, 0.488], ["Ga", 0.5, 0.0, 0.488], ["Ga", 0.6667, 0.3333, 0.488], ["Ga", 0.8333, 0.6667, 0.488], ["Ga", 0.8333, 0.1667, 0.488], ["N", 0.1667, 0.6667, 0.4743], ["N", 0.3333, 1.0, 0.4743], ["N", 0.1667, 0.1667, 0.4743], ["N", 0.3333, 0.5, 0.4743], ["N", 0.5, 0.8333, 0.4743], ["N", 0.5, 0.3333, 0.4743], ["N", 0.6667, 0.6667, 0.4743], ["N", 0.8333, 1.0, 0.4743], ["N", 0.6667, 0.1667, 0.4743], ["N", 0.8333, 0.5, 0.4743], ["N", 0.0, 0.8333, 0.4743], ["N", 1.0, 0.3333, 0.4743], ["Ga", 0.1667, 0.6667, 0.4325], ["Ga", 0.3333, 1.0, 0.4325], ["Ga", 0.1667, 0.1667, 0.4325], ["Ga", 0.3333, 0.5, 0.4325], ["Ga", 0.5, 0.8333, 0.4325], ["Ga", 0.5, 0.3333, 0.4325], ["Ga", 0.6667, 0.6667, 0.4325], ["Ga", 0.8333, 1.0, 0.4325], ["Ga", 0.6667, 0.1667, 0.4325], ["Ga", 0.8333, 0.5, 0.4325], ["Ga", 0.0, 0.8333, 0.4325], ["Ga", 1.0, 0.3333, 0.4325], ["N", 0.0, 0.5, 0.4189], ["N", 0.1667, 0.8333, 0.4189], ["N", 0.0, 0.0, 0.4189], ["N", 0.1667, 0.3333, 0.4189], ["N", 0.3333, 0.6667, 0.4189], ["N", 0.3333, 0.1667, 0.4189], ["N", 0.5, 0.5, 0.4189], ["N", 0.6667, 0.8333, 0.4189], ["N", 0.5, 0.0, 0.4189], ["N", 0.6667, 0.3333, 0.4189], ["N", 0.8333, 0.6667, 0.4189], ["N", 0.8333, 0.1667, 0.4189], ["Ga", 0.0, 0.5, 0.3771], ["Ga", 0.1667, 0.8333, 0.3771], ["Ga", 0.0, 0.0, 0.3771], ["Ga", 0.1667, 0.3333, 0.3771], ["Ga", 0.3333, 0.6667, 0.3771], ["Ga", 0.3333, 0.1667, 0.3771], ["Ga", 0.5, 0.5, 0.3771], ["Ga", 0.6667, 0.8333, 0.3771], ["Ga", 0.5, 0.0, 0.3771], ["Ga", 0.6667, 0.3333, 0.3771], ["Ga", 0.8333, 0.6667, 0.3771], ["Ga", 0.8333, 0.1667, 0.3771], ["N", 0.1667, 0.6667, 0.3634], ["N", 0.3333, 1.0, 0.3634], ["N", 0.1667, 0.1667, 0.3634], ["N", 0.3333, 0.5, 0.3634], ["N", 0.5, 0.8333, 0.3634], ["N", 0.5, 0.3333, 0.3634], ["N", 0.6667, 0.6667, 0.3634], ["N", 0.8333, 1.0, 0.3634], ["N", 0.6667, 0.1667, 0.3634], ["N", 0.8333, 0.5, 0.3634], ["N", 0.0, 0.8333, 0.3634], ["N", 1.0, 0.3333, 0.3634], ["H", 0.3333, 1.0, 0.3417], ["H", 0.1667, 0.1667, 0.3417], ["H", 0.3333, 0.5, 0.3417], ["H", 0.5, 0.8333, 0.3417], ["H", 0.6667, 0.6667, 0.3417], ["H", 0.6667, 0.1667, 0.3417], ["H", 0.8333, 0.5, 0.3417], ["H", 0.0, 0.8333, 0.3417], ["H", 1.0, 0.3333, 0.3417], ["Ga", 0.0027, 0.4985, 0.0072], ["Ga", 0.1713, 0.8306, 0.9993], ["Ga", 0.0041, 0.9947, 0.9988], ["Ga", 0.1766, 0.3292, 0.9989], ["Ga", 0.3394, 0.6604, 0.0011], ["Ga", 0.3353, 0.1614, 0.0005], ["Ga", 0.5024, 0.4976, 0.0013], ["Ga", 0.6721, 0.8307, 0.0004], ["Ga", 0.5015, 0.9887, 0.9995], ["Ga", 0.6649, 0.3287, 0.9997], ["Ga", 0.8341, 0.6642, 1.0], ["Ga", 0.835, 0.161, 0.0065], ["N", 0.1715, 0.6631, 0.0138], ["N", 0.3392, 0.9959, 0.0137], ["N", 0.1674, 0.1596, 0.014], ["N", 0.3349, 0.4945, 0.0152], ["N", 0.5036, 0.8287, 0.0147], ["N", 0.5003, 0.3282, 0.0141], ["N", 0.671, 0.6647, 0.0144], ["N", 0.8408, 0.9983, 0.0142], ["N", 0.6669, 0.1612, 0.0125], ["N", 0.834, 0.4962, 0.0138], ["N", 0.0017, 0.8282, 0.0134], ["N", 0.0045, 0.3301, 0.0126], ["Ga", 0.1696, 0.6689, 0.0562], ["Ga", 0.3341, 0.9999, 0.0553], ["Ga", 0.1667, 0.1653, 0.0553], ["Ga", 0.3338, 0.4994, 0.056], ["Ga", 0.5006, 0.8331, 0.0558], ["Ga", 0.499, 0.3325, 0.0555], ["Ga", 0.6669, 0.6664, 0.0557], ["Ga", 0.8345, 0.9977, 0.0563], ["Ga", 0.6645, 0.1657, 0.0558], ["Ga", 0.8317, 0.5001, 0.0562], ["Ga", 0.0003, 0.833, 0.0551], ["Ga", 0.0024, 0.3328, 0.0567], ["N", 0.0, 0.5, 0.0691], ["N", 0.1667, 0.8333, 0.0691], ["N", 0.0, 0.0, 0.0691], ["N", 0.1667, 0.3333, 0.0691], ["N", 0.3333, 0.6667, 0.0691], ["N", 0.3333, 0.1667, 0.0691], ["N", 0.5, 0.5, 0.0691], ["N", 0.6667, 0.8333, 0.0691], ["N", 0.5, 0.0, 0.0691], ["N", 0.6667, 0.3333, 0.0691], ["N", 0.8333, 0.6667, 0.0691], ["N", 0.8333, 0.1667, 0.0691], ["Ga", 0.0, 0.5, 0.1109], ["Ga", 0.1667, 0.8333, 0.1109], ["Ga", 0.0, 0.0, 0.1109], ["Ga", 0.1667, 0.3333, 0.1109], ["Ga", 0.3333, 0.6667, 0.1109], ["Ga", 0.3333, 0.1667, 0.1109], ["Ga", 0.5, 0.5, 0.1109], ["Ga", 0.6667, 0.8333, 0.1109], ["Ga", 0.5, 0.0, 0.1109], ["Ga", 0.6667, 0.3333, 0.1109], ["Ga", 0.8333, 0.6667, 0.1109], ["Ga", 0.8333, 0.1667, 0.1109], ["N", 0.1667, 0.6667, 0.1245], ["N", 0.3333, 1.0, 0.1245], ["N", 0.1667, 0.1667, 0.1245], ["N", 0.3333, 0.5, 0.1245], ["N", 0.5, 0.8333, 0.1245], ["N", 0.5, 0.3333, 0.1245], ["N", 0.6667, 0.6667, 0.1245], ["N", 0.8333, 1.0, 0.1245], ["N", 0.6667, 0.1667, 0.1245], ["N", 0.8333, 0.5, 0.1245], ["N", 0.0, 0.8333, 0.1245], ["N", 1.0, 0.3333, 0.1245], ["Ga", 0.1667, 0.6667, 0.1663], ["Ga", 0.3333, 1.0, 0.1663], ["Ga", 0.1667, 0.1667, 0.1663], ["Ga", 0.3333, 0.5, 0.1663], ["Ga", 0.5, 0.8333, 0.1663], ["Ga", 0.5, 0.3333, 0.1663], ["Ga", 0.6667, 0.6667, 0.1663], ["Ga", 0.8333, 1.0, 0.1663], ["Ga", 0.6667, 0.1667, 0.1663], ["Ga", 0.8333, 0.5, 0.1663], ["Ga", 0.0, 0.8333, 0.1663], ["Ga", 1.0, 0.3333, 0.1663], ["N", 0.0, 0.5, 0.18], ["N", 0.1667, 0.8333, 0.18], ["N", 0.0, 0.0, 0.18], ["N", 0.1667, 0.3333, 0.18], ["N", 0.3333, 0.6667, 0.18], ["N", 0.3333, 0.1667, 0.18], ["N", 0.5, 0.5, 0.18], ["N", 0.6667, 0.8333, 0.18], ["N", 0.5, 0.0, 0.18], ["N", 0.6667, 0.3333, 0.18], ["N", 0.8333, 0.6667, 0.18], ["N", 0.8333, 0.1667, 0.18], ["Ga", 0.0, 0.5, 0.2217], ["Ga", 0.1667, 0.8333, 0.2217], ["Ga", 0.0, 0.0, 0.2217], ["Ga", 0.1667, 0.3333, 0.2217], ["Ga", 0.3333, 0.6667, 0.2217], ["Ga", 0.3333, 0.1667, 0.2217], ["Ga", 0.5, 0.5, 0.2217], ["Ga", 0.6667, 0.8333, 0.2217], ["Ga", 0.5, 0.0, 0.2217], ["Ga", 0.6667, 0.3333, 0.2217], ["Ga", 0.8333, 0.6667, 0.2217], ["Ga", 0.8333, 0.1667, 0.2217], ["N", 0.1667, 0.6667, 0.2354], ["N", 0.3333, 1.0, 0.2354], ["N", 0.1667, 0.1667, 0.2354], ["N", 0.3333, 0.5, 0.2354], ["N", 0.5, 0.8333, 0.2354], ["N", 0.5, 0.3333, 0.2354], ["N", 0.6667, 0.6667, 0.2354], ["N", 0.8333, 1.0, 0.2354], ["N", 0.6667, 0.1667, 0.2354], ["N", 0.8333, 0.5, 0.2354], ["N", 0.0, 0.8333, 0.2354], ["N", 1.0, 0.3333, 0.2354], ["H", 0.3333, 1.0, 0.2572], ["H", 0.1667, 0.1667, 0.2572], ["H", 0.3333, 0.5, 0.2572], ["H", 0.5, 0.8333, 0.2572], ["H", 0.6667, 0.6667, 0.2572], ["H", 0.6667, 0.1667, 0.2572], ["H", 0.8333, 0.5, 0.2572], ["H", 0.0, 0.8333, 0.2572], ["H", 1.0, 0.3333, 0.2572], ["Hf", 0.3884, 0.4789, 0.7321], ["Hf", 0.5089, 0.4223, 0.8139], ["Ga", 0.0287, 0.2784, 0.7623], ["O", 0.918, 0.4953, 0.842], ["O", 0.5042, 0.698, 0.9134], ["Ga", 0.1627, 0.6753, 0.6542], ["Hf", 0.5679, 0.6281, 0.8801], ["O", 0.4558, 0.1473, 0.9104], ["Ga", 0.228, 0.1318, 0.7034], ["N", 0.7818, 0.7259, 0.8805], ["O", 0.3219, 0.1461, 0.7392], ["O", 0.6046, 0.1568, 0.7991], ["O", 0.9508, 0.3306, 0.7951], ["O", 0.5306, 0.6009, 0.8034], ["Hf", 0.0884, 0.482, 0.8279], ["O", 0.0139, 0.9868, 0.9588], ["O", 0.0437, 0.0863, 0.702], ["N", 0.6439, 0.8434, 0.6434], ["O", 0.8191, 0.3853, 0.6968], ["O", 0.5253, 0.9569, 0.6922], ["O", 0.5201, 0.5064, 0.9626], ["Hf", 0.3688, 0.7502, 0.8378], ["O", 0.3242, 0.1353, 0.9606], ["O", 0.2089, 0.3706, 0.7522], ["O", 0.8084, 0.1316, 0.6706], ["O", 0.1225, 0.3219, 0.8346], ["O", 0.6807, 0.3811, 0.6393], ["O", 0.6923, 0.8635, 0.9627], ["O", 0.7092, 0.4764, 0.8018], ["Hf", 0.9938, 0.1377, 0.665], ["O", 0.1982, 0.76, 0.7437], ["Hf", 0.5246, 0.8038, 0.7177], ["Hf", 0.2184, 0.926, 0.8751], ["N", 0.9298, 0.7608, 0.6873], ["Hf", 0.9305, 0.1308, 0.822], ["N", 0.7229, 0.8379, 0.72], ["Hf", 0.3436, 0.488, 0.9351], ["Hf", 0.033, 0.7407, 0.7227], ["O", 0.3591, 0.9193, 0.8468], ["Ga", 0.627, 0.9914, 0.6586], ["O", 0.6267, 0.2259, 0.7417], ["Hf", 0.1768, 0.1541, 0.9386], ["N", 0.5, 0.9424, 0.7469], ["O", 0.1369, 0.2961, 0.6382], ["Ga", 0.324, 0.0035, 0.654], ["N", 0.2331, 0.6378, 0.8055], ["Ga", 0.8866, 0.268, 0.7034], ["N", 0.8526, 0.5897, 0.741], ["N", 0.4182, 0.6158, 0.6951], ["N", 0.0233, 0.6736, 0.9063], ["Ga", 0.9096, 0.8858, 0.8598], ["O", 0.4943, 0.9563, 0.959], ["O", 0.4955, 0.0196, 0.6384], ["Ga", 0.729, 0.5964, 0.7681], ["Ga", 0.9995, 0.8439, 0.6519], ["Ga", 0.1769, 0.6469, 0.9018], ["N", 0.3445, 0.228, 0.8043], ["Hf", 0.5151, 0.363, 0.6617], ["O", 0.5282, 0.2443, 0.6941], ["Hf", 0.7592, 0.3249, 0.8202], ["O", 0.3732, 0.6535, 0.9629], ["O", 0.8139, 0.197, 0.8398], ["N", 0.6649, 0.5241, 0.6873], ["O", 0.8123, 0.9166, 0.8315], ["N", 0.1759, 0.8272, 0.96], ["Ga", 0.7516, 0.7132, 0.6981], ["Hf", 0.4127, 0.0981, 0.8215], ["Hf", 0.8778, 0.6022, 0.8756], ["O", 0.7758, 0.7807, 0.7767], ["O", 0.8341, 0.6553, 0.9594], ["Hf", 0.6675, 0.4863, 0.9387], ["O", 0.4983, 0.8585, 0.8037], ["Hf", 0.4503, 0.0672, 0.7167], ["O", 0.3258, 0.3301, 0.6937], ["O", 0.2858, 0.9637, 0.7906], ["N", 0.1676, 0.8395, 0.6387], ["Hf", 0.0162, 0.8007, 0.9378], ["O", 0.0388, 0.9193, 0.7486], ["N", 0.4488, 0.4305, 0.8564], ["O", 0.2284, 0.2682, 0.9022], ["O", 0.0365, 0.8213, 0.8547], ["O", 0.0394, 0.1214, 0.7826], ["N", 0.2037, 0.3227, 0.9603], ["Hf", 0.8775, 0.9578, 0.7495], ["O", 0.2006, 0.6109, 0.8625], ["Hf", 0.2543, 0.4473, 0.6678], ["N", 0.3131, 0.123, 0.8598], ["Hf", 0.5159, 0.3058, 0.8834], ["O", 0.3132, 0.8455, 0.904], ["Hf", 0.3335, 0.7757, 0.7711], ["O", 0.2038, 0.5166, 0.9167], ["N", 0.9921, 0.996, 0.6387], ["Hf", 0.6487, 0.806, 0.806], ["O", 0.9937, 0.5181, 0.6382], ["O", 0.4155, 0.6668, 0.751], ["N", 0.2705, 0.993, 0.6926], ["O", 0.0668, 0.6327, 0.6887], ["O", 0.0253, 0.082, 0.8568], ["Ga", 0.4934, 0.6755, 0.6549], ["Hf", 0.674, 0.4131, 0.7232], ["O", 0.5868, 0.2832, 0.843], ["Hf", 0.2106, 0.0814, 0.7738], ["N", 0.5522, 0.472, 0.7495], ["Hf", 0.6715, 0.1001, 0.7638], ["N", 0.8685, 0.1724, 0.739], ["O", 0.4957, 0.4547, 0.9117], ["O", 0.158, 0.977, 0.9135], ["O", 0.8551, 0.6737, 0.6353], ["N", 0.2983, 0.6304, 0.6423], ["O", 0.668, 0.3419, 0.9614], ["N", 0.7157, 0.4446, 0.8972], ["N", 0.4534, 0.4929, 0.6417], ["O", 0.5383, 0.7424, 0.8504], ["Ga", 0.5284, 0.8055, 0.9457], ["O", 0.0686, 0.344, 0.6879], ["Hf", 0.3539, 0.9846, 0.9366], ["Hf", 0.2328, 0.2536, 0.8596], ["Hf", 0.8605, 0.5424, 0.6669], ["O", 0.7715, 0.0076, 0.785], ["O", 0.3602, 0.1775, 0.639]]}, "structure_after_r2scan": {"lattice_angstrom": [[9.567, 5.524, 0.0], [-9.567, 5.524, 0.0], [0.0, 0.0, 46.855]], "sites_fractional": [["Ga", 0.9955, 0.5056, 0.5989], ["Ga", 0.1633, 0.8365, 0.5979], ["Ga", 0.9995, 0.0027, 0.5991], ["Ga", 0.1648, 0.3315, 0.5988], ["Ga", 0.3234, 0.6629, 0.6009], ["Ga", 0.3341, 0.1721, 0.5989], ["Ga", 0.4911, 0.5032, 0.6011], ["Ga", 0.662, 0.8366, 0.6025], ["Ga", 0.494, 0.0004, 0.5984], ["Ga", 0.6668, 0.3439, 0.6002], ["Ga", 0.8311, 0.6697, 0.5972], ["Ga", 0.8309, 0.1693, 0.5917], ["N", 0.1632, 0.6686, 0.5848], ["N", 0.3318, 0.0047, 0.5846], ["N", 0.1666, 0.1684, 0.5847], ["N", 0.3259, 0.4999, 0.5849], ["N", 0.4934, 0.8325, 0.5861], ["N", 0.4996, 0.3399, 0.5856], ["N", 0.6612, 0.6702, 0.5865], ["N", 0.8284, 0.0005, 0.5853], ["N", 0.6638, 0.1721, 0.5861], ["N", 0.8307, 0.5018, 0.584], ["N", 0.998, 0.8373, 0.5837], ["N", 0.9988, 0.3374, 0.5856], ["Ga", 0.1673, 0.6673, 0.5437], ["Ga", 0.3327, 0.0006, 0.5434], ["Ga", 0.1671, 0.1667, 0.5435], ["Ga", 0.3331, 0.5006, 0.5439], ["Ga", 0.4988, 0.8322, 0.5445], ["Ga", 0.4999, 0.3349, 0.5441], ["Ga", 0.6651, 0.6669, 0.5446], ["Ga", 0.8323, 0.9973, 0.5432], ["Ga", 0.6642, 0.1677, 0.5432], ["Ga", 0.833, 0.5003, 0.5432], ["Ga", 0.0001, 0.8337, 0.5431], ["Ga", 0.0023, 0.3361, 0.543], ["N", 0.0, 0.5, 0.5297], ["N", 0.1667, 0.8333, 0.5297], ["N", 0.0, 0.0, 0.5297], ["N", 0.1667, 0.3333, 0.5297], ["N", 0.3333, 0.6667, 0.5297], ["N", 0.3333, 0.1667, 0.5297], ["N", 0.5, 0.5, 0.5297], ["N", 0.6667, 0.8333, 0.5297], ["N", 0.5, 0.0, 0.5297], ["N", 0.6667, 0.3333, 0.5297], ["N", 0.8333, 0.6667, 0.5297], ["N", 0.8333, 0.1667, 0.5297], ["Ga", 0.0, 0.5, 0.488], ["Ga", 0.1667, 0.8333, 0.488], ["Ga", 0.0, 0.0, 0.488], ["Ga", 0.1667, 0.3333, 0.488], ["Ga", 0.3333, 0.6667, 0.488], ["Ga", 0.3333, 0.1667, 0.488], ["Ga", 0.5, 0.5, 0.488], ["Ga", 0.6667, 0.8333, 0.488], ["Ga", 0.5, 0.0, 0.488], ["Ga", 0.6667, 0.3333, 0.488], ["Ga", 0.8333, 0.6667, 0.488], ["Ga", 0.8333, 0.1667, 0.488], ["N", 0.1667, 0.6667, 0.4743], ["N", 0.3333, 1.0, 0.4743], ["N", 0.1667, 0.1667, 0.4743], ["N", 0.3333, 0.5, 0.4743], ["N", 0.5, 0.8333, 0.4743], ["N", 0.5, 0.3333, 0.4743], ["N", 0.6667, 0.6667, 0.4743], ["N", 0.8333, 1.0, 0.4743], ["N", 0.6667, 0.1667, 0.4743], ["N", 0.8333, 0.5, 0.4743], ["N", 0.0, 0.8333, 0.4743], ["N", 1.0, 0.3333, 0.4743], ["Ga", 0.1667, 0.6667, 0.4325], ["Ga", 0.3333, 1.0, 0.4325], ["Ga", 0.1667, 0.1667, 0.4325], ["Ga", 0.3333, 0.5, 0.4325], ["Ga", 0.5, 0.8333, 0.4325], ["Ga", 0.5, 0.3333, 0.4325], ["Ga", 0.6667, 0.6667, 0.4325], ["Ga", 0.8333, 1.0, 0.4325], ["Ga", 0.6667, 0.1667, 0.4325], ["Ga", 0.8333, 0.5, 0.4325], ["Ga", 0.0, 0.8333, 0.4325], ["Ga", 1.0, 0.3333, 0.4325], ["N", 0.0, 0.5, 0.4189], ["N", 0.1667, 0.8333, 0.4189], ["N", 0.0, 0.0, 0.4189], ["N", 0.1667, 0.3333, 0.4189], ["N", 0.3333, 0.6667, 0.4189], ["N", 0.3333, 0.1667, 0.4189], ["N", 0.5, 0.5, 0.4189], ["N", 0.6667, 0.8333, 0.4189], ["N", 0.5, 0.0, 0.4189], ["N", 0.6667, 0.3333, 0.4189], ["N", 0.8333, 0.6667, 0.4189], ["N", 0.8333, 0.1667, 0.4189], ["Ga", 0.0, 0.5, 0.3771], ["Ga", 0.1667, 0.8333, 0.3771], ["Ga", 0.0, 0.0, 0.3771], ["Ga", 0.1667, 0.3333, 0.3771], ["Ga", 0.3333, 0.6667, 0.3771], ["Ga", 0.3333, 0.1667, 0.3771], ["Ga", 0.5, 0.5, 0.3771], ["Ga", 0.6667, 0.8333, 0.3771], ["Ga", 0.5, 0.0, 0.3771], ["Ga", 0.6667, 0.3333, 0.3771], ["Ga", 0.8333, 0.6667, 0.3771], ["Ga", 0.8333, 0.1667, 0.3771], ["N", 0.1667, 0.6667, 0.3634], ["N", 0.3333, 1.0, 0.3634], ["N", 0.1667, 0.1667, 0.3634], ["N", 0.3333, 0.5, 0.3634], ["N", 0.5, 0.8333, 0.3634], ["N", 0.5, 0.3333, 0.3634], ["N", 0.6667, 0.6667, 0.3634], ["N", 0.8333, 1.0, 0.3634], ["N", 0.6667, 0.1667, 0.3634], ["N", 0.8333, 0.5, 0.3634], ["N", 0.0, 0.8333, 0.3634], ["N", 1.0, 0.3333, 0.3634], ["H", 0.3333, 1.0, 0.3417], ["H", 0.1667, 0.1667, 0.3417], ["H", 0.3333, 0.5, 0.3417], ["H", 0.5, 0.8333, 0.3417], ["H", 0.6667, 0.6667, 0.3417], ["H", 0.6667, 0.1667, 0.3417], ["H", 0.8333, 0.5, 0.3417], ["H", 0.0, 0.8333, 0.3417], ["H", 1.0, 0.3333, 0.3417], ["Ga", 0.003, 0.5001, 0.0062], ["Ga", 0.1716, 0.8321, 0.9984], ["Ga", 0.0043, 0.9965, 0.9982], ["Ga", 0.1777, 0.3309, 0.9981], ["Ga", 0.3396, 0.6612, 0.0004], ["Ga", 0.3354, 0.1625, 0.9999], ["Ga", 0.5024, 0.4988, 0.0003], ["Ga", 0.6715, 0.8318, 0.9996], ["Ga", 0.5011, 0.9896, 0.9988], ["Ga", 0.6654, 0.3307, 0.999], ["Ga", 0.8346, 0.6659, 0.9992], ["Ga", 0.8348, 0.1621, 0.0057], ["N", 0.1721, 0.6643, 0.0136], ["N", 0.3395, 0.9972, 0.0135], ["N", 0.1678, 0.1607, 0.0138], ["N", 0.3358, 0.4959, 0.015], ["N", 0.5037, 0.83, 0.0144], ["N", 0.5007, 0.3297, 0.0138], ["N", 0.6713, 0.6662, 0.014], ["N", 0.8404, 0.9993, 0.0139], ["N", 0.667, 0.1626, 0.0124], ["N", 0.8346, 0.4981, 0.0136], ["N", 0.0019, 0.8299, 0.0131], ["N", 0.0042, 0.3314, 0.0125], ["Ga", 0.1697, 0.6689, 0.0557], ["Ga", 0.3342, 0.0, 0.0549], ["Ga", 0.1668, 0.1654, 0.0549], ["Ga", 0.334, 0.4995, 0.0556], ["Ga", 0.5006, 0.8331, 0.0554], ["Ga", 0.4989, 0.3328, 0.0551], ["Ga", 0.667, 0.6665, 0.0552], ["Ga", 0.8345, 0.9977, 0.0558], ["Ga", 0.6644, 0.1658, 0.0554], ["Ga", 0.8318, 0.5004, 0.0557], ["Ga", 0.0002, 0.8332, 0.0547], ["Ga", 0.0024, 0.3331, 0.0562], ["N", 0.0, 0.5, 0.0691], ["N", 0.1667, 0.8333, 0.0691], ["N", 0.0, 0.0, 0.0691], ["N", 0.1667, 0.3333, 0.0691], ["N", 0.3333, 0.6667, 0.0691], ["N", 0.3333, 0.1667, 0.0691], ["N", 0.5, 0.5, 0.0691], ["N", 0.6667, 0.8333, 0.0691], ["N", 0.5, 0.0, 0.0691], ["N", 0.6667, 0.3333, 0.0691], ["N", 0.8333, 0.6667, 0.0691], ["N", 0.8333, 0.1667, 0.0691], ["Ga", 0.0, 0.5, 0.1109], ["Ga", 0.1667, 0.8333, 0.1109], ["Ga", 0.0, 0.0, 0.1109], ["Ga", 0.1667, 0.3333, 0.1109], ["Ga", 0.3333, 0.6667, 0.1109], ["Ga", 0.3333, 0.1667, 0.1109], ["Ga", 0.5, 0.5, 0.1109], ["Ga", 0.6667, 0.8333, 0.1109], ["Ga", 0.5, 0.0, 0.1109], ["Ga", 0.6667, 0.3333, 0.1109], ["Ga", 0.8333, 0.6667, 0.1109], ["Ga", 0.8333, 0.1667, 0.1109], ["N", 0.1667, 0.6667, 0.1245], ["N", 0.3333, 1.0, 0.1245], ["N", 0.1667, 0.1667, 0.1245], ["N", 0.3333, 0.5, 0.1245], ["N", 0.5, 0.8333, 0.1245], ["N", 0.5, 0.3333, 0.1245], ["N", 0.6667, 0.6667, 0.1245], ["N", 0.8333, 1.0, 0.1245], ["N", 0.6667, 0.1667, 0.1245], ["N", 0.8333, 0.5, 0.1245], ["N", 0.0, 0.8333, 0.1245], ["N", 1.0, 0.3333, 0.1245], ["Ga", 0.1667, 0.6667, 0.1663], ["Ga", 0.3333, 1.0, 0.1663], ["Ga", 0.1667, 0.1667, 0.1663], ["Ga", 0.3333, 0.5, 0.1663], ["Ga", 0.5, 0.8333, 0.1663], ["Ga", 0.5, 0.3333, 0.1663], ["Ga", 0.6667, 0.6667, 0.1663], ["Ga", 0.8333, 1.0, 0.1663], ["Ga", 0.6667, 0.1667, 0.1663], ["Ga", 0.8333, 0.5, 0.1663], ["Ga", 0.0, 0.8333, 0.1663], ["Ga", 1.0, 0.3333, 0.1663], ["N", 0.0, 0.5, 0.18], ["N", 0.1667, 0.8333, 0.18], ["N", 0.0, 0.0, 0.18], ["N", 0.1667, 0.3333, 0.18], ["N", 0.3333, 0.6667, 0.18], ["N", 0.3333, 0.1667, 0.18], ["N", 0.5, 0.5, 0.18], ["N", 0.6667, 0.8333, 0.18], ["N", 0.5, 0.0, 0.18], ["N", 0.6667, 0.3333, 0.18], ["N", 0.8333, 0.6667, 0.18], ["N", 0.8333, 0.1667, 0.18], ["Ga", 0.0, 0.5, 0.2217], ["Ga", 0.1667, 0.8333, 0.2217], ["Ga", 0.0, 0.0, 0.2217], ["Ga", 0.1667, 0.3333, 0.2217], ["Ga", 0.3333, 0.6667, 0.2217], ["Ga", 0.3333, 0.1667, 0.2217], ["Ga", 0.5, 0.5, 0.2217], ["Ga", 0.6667, 0.8333, 0.2217], ["Ga", 0.5, 0.0, 0.2217], ["Ga", 0.6667, 0.3333, 0.2217], ["Ga", 0.8333, 0.6667, 0.2217], ["Ga", 0.8333, 0.1667, 0.2217], ["N", 0.1667, 0.6667, 0.2354], ["N", 0.3333, 1.0, 0.2354], ["N", 0.1667, 0.1667, 0.2354], ["N", 0.3333, 0.5, 0.2354], ["N", 0.5, 0.8333, 0.2354], ["N", 0.5, 0.3333, 0.2354], ["N", 0.6667, 0.6667, 0.2354], ["N", 0.8333, 1.0, 0.2354], ["N", 0.6667, 0.1667, 0.2354], ["N", 0.8333, 0.5, 0.2354], ["N", 0.0, 0.8333, 0.2354], ["N", 1.0, 0.3333, 0.2354], ["H", 0.3333, 1.0, 0.2572], ["H", 0.1667, 0.1667, 0.2572], ["H", 0.3333, 0.5, 0.2572], ["H", 0.5, 0.8333, 0.2572], ["H", 0.6667, 0.6667, 0.2572], ["H", 0.6667, 0.1667, 0.2572], ["H", 0.8333, 0.5, 0.2572], ["H", 0.0, 0.8333, 0.2572], ["H", 1.0, 0.3333, 0.2572], ["Hf", 0.3896, 0.4899, 0.7324], ["Hf", 0.5079, 0.4304, 0.8122], ["Ga", 0.0282, 0.2857, 0.7616], ["O", 0.9195, 0.5028, 0.8415], ["O", 0.5018, 0.7023, 0.9127], ["Ga", 0.1631, 0.6807, 0.6542], ["Hf", 0.5701, 0.6341, 0.8792], ["O", 0.4616, 0.1564, 0.9109], ["Ga", 0.2304, 0.1398, 0.7035], ["N", 0.7831, 0.7311, 0.8794], ["O", 0.3222, 0.1519, 0.7393], ["O", 0.6053, 0.1666, 0.7984], ["O", 0.9518, 0.3396, 0.7943], ["O", 0.5273, 0.6087, 0.8028], ["Hf", 0.0901, 0.4889, 0.8268], ["O", 0.0127, 0.99, 0.9585], ["O", 0.0455, 0.0927, 0.702], ["N", 0.6439, 0.8475, 0.6428], ["O", 0.8172, 0.3901, 0.6961], ["O", 0.5239, 0.962, 0.6916], ["O", 0.5204, 0.508, 0.9619], ["Hf", 0.3714, 0.7567, 0.8373], ["O", 0.3235, 0.1375, 0.9605], ["O", 0.2078, 0.3776, 0.7509], ["O", 0.8091, 0.138, 0.6694], ["O", 0.1265, 0.3289, 0.8334], ["O", 0.6795, 0.3859, 0.6389], ["O", 0.6905, 0.8654, 0.962], ["O", 0.7085, 0.4828, 0.8019], ["Hf", 0.9948, 0.1433, 0.6653], ["O", 0.2056, 0.7726, 0.7419], ["Hf", 0.5256, 0.8113, 0.7174], ["Hf", 0.2172, 0.9298, 0.874], ["N", 0.9309, 0.7694, 0.6874], ["Hf", 0.9343, 0.1383, 0.8213], ["N", 0.7249, 0.8489, 0.7193], ["Hf", 0.3429, 0.4883, 0.9335], ["Hf", 0.0343, 0.7505, 0.7228], ["O", 0.3535, 0.9219, 0.8457], ["Ga", 0.6276, 0.9956, 0.6584], ["O", 0.6286, 0.2318, 0.7408], ["Hf", 0.1766, 0.1567, 0.9381], ["N", 0.5036, 0.9512, 0.7466], ["O", 0.1384, 0.3004, 0.638], ["Ga", 0.326, 0.0092, 0.6541], ["N", 0.2354, 0.6454, 0.805], ["Ga", 0.8856, 0.2744, 0.7029], ["N", 0.8528, 0.5967, 0.7402], ["N", 0.4215, 0.6238, 0.6947], ["N", 0.0278, 0.6836, 0.9049], ["Ga", 0.9113, 0.8931, 0.8592], ["O", 0.4938, 0.959, 0.9588], ["O", 0.4959, 0.0229, 0.6378], ["Ga", 0.7317, 0.6039, 0.7679], ["Ga", 0.003, 0.8521, 0.6524], ["Ga", 0.1805, 0.6534, 0.9008], ["N", 0.3439, 0.2316, 0.8042], ["Hf", 0.5155, 0.3688, 0.6617], ["O", 0.5258, 0.2496, 0.694], ["Hf", 0.7593, 0.3299, 0.8205], ["O", 0.3729, 0.6544, 0.9625], ["O", 0.8165, 0.2025, 0.8391], ["N", 0.6667, 0.5312, 0.6867], ["O", 0.8176, 0.9242, 0.8305], ["N", 0.1761, 0.8283, 0.9593], ["Ga", 0.7514, 0.7199, 0.6982], ["Hf", 0.4145, 0.1046, 0.8211], ["Hf", 0.8787, 0.6067, 0.8747], ["O", 0.7743, 0.7865, 0.7761], ["O", 0.8363, 0.6592, 0.9589], ["Hf", 0.6699, 0.4902, 0.9378], ["O", 0.4989, 0.866, 0.8035], ["Hf", 0.4499, 0.0725, 0.7169], ["O", 0.3267, 0.3372, 0.693], ["O", 0.2886, 0.9696, 0.7897], ["N", 0.1697, 0.8455, 0.6384], ["Hf", 0.0182, 0.8049, 0.937], ["O", 0.0386, 0.9247, 0.7481], ["N", 0.4524, 0.4365, 0.8556], ["O", 0.2354, 0.278, 0.9026], ["O", 0.0371, 0.828, 0.8534], ["O", 0.041, 0.13, 0.7819], ["N", 0.2024, 0.3253, 0.9597], ["Hf", 0.8775, 0.9646, 0.7491], ["O", 0.2037, 0.6159, 0.8618], ["Hf", 0.254, 0.4526, 0.6677], ["N", 0.3143, 0.1285, 0.8602], ["Hf", 0.5179, 0.3109, 0.8826], ["O", 0.3167, 0.8518, 0.9034], ["Hf", 0.3345, 0.7871, 0.7708], ["O", 0.2036, 0.521, 0.9163], ["N", 0.9929, 0.0029, 0.6386], ["Hf", 0.65, 0.8142, 0.8057], ["O", 0.9939, 0.523, 0.6379], ["O", 0.416, 0.6754, 0.7506], ["N", 0.2709, 0.0001, 0.6922], ["O", 0.0663, 0.6398, 0.6884], ["O", 0.0286, 0.0898, 0.8565], ["Ga", 0.494, 0.6798, 0.655], ["Hf", 0.6722, 0.4191, 0.7231], ["O", 0.5881, 0.2829, 0.8436], ["Hf", 0.2097, 0.0855, 0.7735], ["N", 0.5522, 0.4793, 0.7496], ["Hf", 0.6742, 0.1089, 0.7636], ["N", 0.8687, 0.1782, 0.7382], ["O", 0.501, 0.4633, 0.9108], ["O", 0.1619, 0.9828, 0.9136], ["O", 0.8596, 0.6808, 0.6352], ["N", 0.2979, 0.6345, 0.6418], ["O", 0.6724, 0.3468, 0.9609], ["N", 0.7196, 0.4505, 0.8967], ["N", 0.4531, 0.4974, 0.6411], ["O", 0.5433, 0.7501, 0.8499], ["Ga", 0.5256, 0.8067, 0.945], ["O", 0.0669, 0.3509, 0.6871], ["Hf", 0.3571, 0.9908, 0.9355], ["Hf", 0.2349, 0.2608, 0.8591], ["Hf", 0.863, 0.5499, 0.6671], ["O", 0.7725, 0.0138, 0.7844], ["O", 0.3623, 0.1823, 0.6384]]}, "definitions": "The barrier for holes is the channel's valence edge less the insulator's, and that for electrons is the insulator's conduction edge less the channel's. By our own rule, the glass's valence edge passes over one filled level for every 20 anions, which in oxides usually puts it 0.2 to 0.7 eV under the highest, and with nitrogen can put it further. Its conduction edge passes over up to as many empty levels that are spread over fewer than ten atoms.", "run_times": ["r²SCAN and HSE06 on the channel's crystal (4 atoms): 11 s on 16 vCPUs (Intel Xeon).", "melt, quench and vibrations of the glass with PET-MAD, 6 runs (107 atoms): 1,888 to 2,049 s each on 4 vCPUs (AMD EPYC).", "r²SCAN relaxation of the glass in the DFT code, 6 runs (107 atoms): 468 to 764 s each on 16 vCPUs (Intel Xeon).", "levels of the glass in the DFT code, once with HSE06 and twice with dielectric-dependent PBE0, 6 runs (107 atoms): 777 to 1,648 s each on 16 vCPUs (Intel Xeon).", "melt and quench of the insulator on the channel with PET-MAD, 10 runs (288 atoms): 1,226 to 1,923 s each on 16 vCPUs (AMD EPYC, Intel Xeon).", "r²SCAN relaxation of the stack in the DFT code, 10 runs (378 atoms): 568 to 1,302 s each on 16 vCPUs (Intel Xeon)."]}